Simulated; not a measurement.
{"guest": "B", "face": "NiSi₂(111)", "about": "B in place of Ni, from the face inwards. That bears on whether it gathers at the face of a growing film of NiSi2, or is buried in it. The face was cut from the crystal with a = 5.44 Å, with Si outermost.", "method": "Plane-wave PAW DFT in VASP 6.6.1, with its usual datasets at 450 eV. rev-vdW-DF2 made the structures, from the proposals of the learned potential PET-MAD. RPBE, BEEF-vdW and r²SCAN+rVV10 are single points on those, with all lengths scaled to each one's own lattice. The face is an ideal one, in a small cell with no other defect, and energies are electronic unless they say otherwise. The slab is Ni16Si32, 10.9 Å thick with its lowest 16 atoms held, in a cell of 0.51 nm² by 24.5 Å. Its k-mesh is 3×3 for structures and 5×5 for energies, which are extrapolated from a Gaussian smearing of 0.2 eV, and have a dipole correction. The slab's runs have no spin, and each state was tested for a magnet from one start in rev-vdW-DF2. Against rev-vdW-DF2's, lengths are +0.8% in RPBE, +0.3% in BEEF-vdW, -1.0% in r²SCAN+rVV10. The guest is counted from BH3 less 3/2 H2, in the gas, and the atom that it replaces from ferromagnetic solid Ni, which needn't be in equilibrium with this compound.", "search": "One Ni atom was replaced in each of 2 of its planes. At each site, PET-MAD relaxed 32 starts up to 1.5 Å off the site, and DFT the lowest one or two that stayed within 2.4 Å of it and left the other atoms on theirs. Any structure in which whole planes of the film had slid was set aside, even if lower, since these values are for the unfaulted film. The guest may be lower between the atoms, on top of the face, or where a neighbour has filled the site, none of which is sought here, and nor is any barrier.", "known_errors": ["Our check against measurements, mostly quoted ones, had only lone atoms in pure metals, with no halogen and only two on a lattice site. It added the interstitials' zero-point energies. For the deepest H's energy against the enthalpy of solution in the bulk, in 14 cases (H), rev-vdW-DF2 was off by a mean 0.11 eV (24% of their mean size), and by 21% in the changes between them, which met our mark. The first figure is 42% in RPBE, 52% in BEEF-vdW and 23% in r²SCAN+rVV10. For the face's state against the deepest, beside the enthalpy of segregation, in 15 cases (C, S, Si and H), rev-vdW-DF2 was off by a mean 0.29 eV (23% of their mean size), and by 56% in the changes between them, which missed our mark. The first figure is 25% in RPBE, 25% in BEEF-vdW and 30% in r²SCAN+rVV10. Those on a lattice site were off by 0.70 eV (50%) and 0.75 eV (79%), against measurements that we had marked beforehand as weak.", "In random samples, the differences between a case's states and tops moved by a mean 0.01 eV (1% of their mean size) and at most 0.10 eV, in 174 cases, with two more k-points each way in rev-vdW-DF2. Lone atoms' formation energies then moved by a mean 0.01 eV (1% of their mean size) and at most 0.14 eV, in 171 cases. The Bader charges' grid wasn't tested.", "Our DFT code, a second code with its own datasets, differed on the energies between states and tops by a mean 0.02 eV (1% of their mean size) and at most 0.14 eV, in 122 cases, and in r²SCAN+rVV10 by a mean 0.02 eV (1% of their mean size) and at most 0.15 eV, in 122 cases. It didn't repeat the formation energies.", "On lattice sites, a larger slab moved those differences in rev-vdW-DF2 by a mean 0.11 eV (13% of their mean size) and at most 0.53 eV, in 18 cases, and the formation energies by a mean 0.09 eV (5% of their mean size) and at most 0.59 eV, in 20 cases.", "Between the atoms, a larger slab moved those differences in rev-vdW-DF2 by a mean 0.08 eV (4% of their mean size) and at most 0.37 eV, in 9 cases, and the formation energies by a mean 0.05 eV (4% of their mean size) and at most 0.20 eV, in 9 cases.", "With three times the starts, on the same potential, 1 of 119 states and 1 of 15 tops were new or over 0.05 eV lower."], "sites": [{"site_under_the_outermost_atoms_Å": 0.7, "the_guest_lies": "in the site", "formation_energy_eV": {"rev-vdW-DF2": 1.63, "RPBE": 1.88, "BEEF-vdW": 1.76, "r²SCAN+rVV10": 1.93, "range": "0.30 eV, 17% of their mean size", "signs": "agree"}, "energy_over_that_at_3.8_Å_eV": {"rev-vdW-DF2": -0.47, "RPBE": -0.39, "BEEF-vdW": -0.43, "r²SCAN+rVV10": -0.64, "range": "0.25 eV, 52% of their mean size", "signs": "agree"}, "in_rev-vdW-DF2": {"move_off_the_site_Å": 0.22, "height_over_the_clean_face's_outermost_atoms_Å": -0.94, "nearest_neighbours_Å": {"Si": [2.11, 2.25, 2.25, 2.26, 2.39, 2.4, 2.4]}, "bader_charge_e": -1.14, "largest_move_of_a_film_atom_Å": 0.08, "it_and_its_neighbours_Å": "B 0.00 0.00 -0.94; Si 0.00 0.00 -3.05; Si 0.00 -2.20 -1.44; Si 1.90 1.10 -1.44; Si -1.90 1.10 -1.44; Si -1.89 -1.09 0.05; Si 1.89 -1.09 0.05; Si 0.00 2.18 0.05"}}, {"site_under_the_outermost_atoms_Å": 3.8, "the_guest_lies": "in the site", "formation_energy_eV": {"rev-vdW-DF2": 2.1, "RPBE": 2.27, "BEEF-vdW": 2.19, "r²SCAN+rVV10": 2.57, "range": "0.47 eV, 21% of their mean size", "signs": "agree"}, "in_rev-vdW-DF2": {"move_off_the_site_Å": 0.04, "height_over_the_clean_face's_outermost_atoms_Å": -3.85, "nearest_neighbours_Å": {"Si": [2.25, 2.28, 2.32, 2.33, 2.33, 2.33, 2.33, 2.33]}, "bader_charge_e": -0.98, "largest_move_of_a_film_atom_Å": 0.13, "it_and_its_neighbours_Å": "B 0.00 0.00 -3.85; Si 0.00 0.00 -6.10; Si 0.00 0.00 -1.57; Si 1.90 1.10 -4.60; Si -1.91 1.10 -4.61; Si 0.00 -2.20 -4.61; Si 0.00 2.20 -3.10; Si -1.91 -1.10 -3.10; Si 1.91 -1.10 -3.10"}}], "run_times": ["rev-vdW-DF2 single points on a crystal at several volumes in VASP, 2 runs (1 to 3 atoms): 356 to 471 s each on 16 vCPUs (AMD EPYC).", "RPBE single points on a crystal at several volumes in VASP, 2 runs (1 to 3 atoms): 41 to 51 s each on 16 vCPUs (AMD EPYC).", "BEEF-vdW single points on a crystal at several volumes in VASP, 2 runs (1 to 3 atoms): 380 to 430 s each on 16 vCPUs (AMD EPYC).", "r²SCAN+rVV10 single points on a crystal at several volumes in VASP, 2 runs (1 to 3 atoms): 106 to 172 s each on 16 vCPUs (AMD EPYC).", "a search with the learned potential PET-MAD, 3 runs (48 atoms): 31 to 56 s each on 16 vCPUs (AMD EPYC, Intel Xeon).", "rev-vdW-DF2 relaxation of a slab in VASP, with the learned potential PET-MAD choosing the steps, 6 runs (48 atoms): 324 to 1,031 s each on 16 vCPUs (AMD EPYC, Intel Xeon).", "rev-vdW-DF2 single point on a slab in VASP, with Bader's charges by critic2, 3 runs (48 atoms): 294 to 419 s each on 16 vCPUs (AMD EPYC, Intel Xeon).", "RPBE, BEEF-vdW and r²SCAN+rVV10 single points on a slab in VASP, 3 runs (48 atoms): 1,175 to 1,618 s each on 16 vCPUs (AMD EPYC, Intel Xeon).", "rev-vdW-DF2 test for spin in VASP, 3 runs (48 atoms): 527 to 600 s each on 16 vCPUs (AMD EPYC).", "rev-vdW-DF2 relaxation of a molecule, and its single points in four functionals, in VASP, 2 runs (2 to 4 atoms): 132 to 462 s each on 16 vCPUs (AMD EPYC)."]}